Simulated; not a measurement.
{"formula": "CaMoO4", "space_group": "I4_1/a", "property": "point defect", "of": {"defect": "interstitial Mo"}, "method": {"name": "HSE06 supercell at one k-point, with the atoms relaxed from where r²SCAN left them after a search in PBEsol, and corrected for its size, with r²SCAN's changes of energy in a larger supercell of 144 atoms", "program": "VASP 6.6.1, with our DFT code for the band gap and the permittivities, and pydefect 0.10.1 for the correction", "known_error": "This sort of defect wasn't checked systematically, but donors' levels deeper than 0.1 eV were 0.3 eV from measured ones on average, and anion vacancies' 0.5 eV; those tests had no larger supercell and no relaxation in the hybrid."}, "notes": ["Charges from +6 to 0 were calculated, in a supercell of 60 atoms whose images lie 10.0 Å apart. There, at one mean-value k-point, away from Γ, VASP relaxed 35 defect structures with PBEsol, and then, with r²SCAN, the best at each charge that the defect held. A relaxation stops, often at its first step in the second functional, once it is predicted to gain under 4 meV more in the first or 8 meV in the second, and that gain is counted. One that runs out of steps may have up to 50 meV left. The size correction (after Kumagai and Oba) uses a static permittivity of 9.5 to 11.6 by axis.", "Each charge's spin was chosen at a k-point that splits degenerate levels, and in PBEsol unless another came close there, so a higher one may be the true one. Only its likeliest places were calculated, so a lower one may have been missed. Only the nearest neighbours are listed, so longer bonds may be left out.", "In such a compound of Mo, HSE06's gap may be too wide as well as too narrow, and the levels' depths err with it.", "The remaining notes are on the crystal's structure and ground state.", "In a wide-gap oxide of Ti, V, Nb, Ta, Mo or W, the gap in r²SCAN is typically 0 to 15% below the measured edge of absorption, by our tests."], "caution": "Some of these results are doubtful; see the notes after them.", "values": {"host_band_gap_eV": 5.06, "stable_charges": null, "transition_levels": [{"charges": "+6/+4", "above_valence_band_eV": null, "below_conduction_band_eV": null}, {"charges": "+4/+3", "above_valence_band_eV": 1.31, "below_conduction_band_eV": 3.75}, {"charges": "+3/+2", "above_valence_band_eV": 2.16, "below_conduction_band_eV": 2.9}, {"charges": "+2/+1", "above_valence_band_eV": 3.05, "below_conduction_band_eV": 2.01}, {"charges": "+1/0", "above_valence_band_eV": 3.84, "below_conduction_band_eV": 1.23}], "capture_of_a_carrier": {"charge_before": 3, "captures": "electron", "zero_phonon_line_eV": 2.9, "relaxation_energy_eV": 1.12, "mean_phonon_energy_meV": 53, "huang_rhys_factor": 21.3, "classical_barrier_to_nonradiative_capture_eV": 0.71, "emission_peak_if_radiative_eV": 1.78, "emission_width_at_300_K_eV": 0.65}}, "structure": {"origin_choice": 2, "cell": {"a": 5.226, "c": 11.382}, "sites": [["Ca", "4a", 0, 0.25, 0.125], ["Mo", "4b", 0, 0.25, 0.625], ["O", "16f", 0.1505, 0.0075, 0.7098]], "relaxed_in": "r²SCAN", "starting_structure": "a measured one from the Crystallography Open Database"}, "ground_state": {"method": "r²SCAN", "program": "our DFT code", "energy_above_hull_meV_per_atom": 0, "magnetic_order": "none"}, "notes_on_the_results": {"notes": ["VASP then relaxed the perfect cell and seven of the defect's structures in HSE06, on the same lattice. The perfect cell's atoms moved by up to 0.02 Å, which gained 0.24 eV, and the defect's structures were given the same moves beforehand. The valence-band top is the perfect cell's highest level, moved by r²SCAN's step from its k-point to the true top. The gap of 5.06 eV is HSE06's by our DFT code on r²SCAN's structure, plus the 0.18 eV by which relaxing widened it at the cell's k-point.", "The study in r²SCAN has these doubts. At a charge of +6, but for the move of the valence-band top to HSE06's, holes are bound hardly more deeply than in the perfect crystal, if at all, and may lie on the host. So that charge isn't counted. Whether a charge more positive than +4 is stable isn't known, since that turns on an energy that this method can't give. The hybrid started only from its structures, so a level beside a charge of +6 isn't settled here either.", "With r²SCAN, VASP also relaxed the states that are stable or nearly so in a larger supercell, of 144 atoms whose images lie 12.5 Å apart, and corrected them likewise. That changed their energies by −0.41 eV at +6, −0.09 eV at +4, −0.15 eV at +3, −0.08 eV at +2, −0.03 eV at +1 and +0.04 eV at 0. HSE06 wasn't run in that cell, and its energies at those charges are given the same changes. A still larger cell might move a level by up to as much again, either way.", "Not every state passed its checks in the larger supercell: at a charge of +5, the spin lay on other atoms there, or was shared otherwise among them. So that cell gives no settled energy at a charge of +5. Any figure for that charge is only rough, and takes its change from the nearest states that passed, as −0.25 eV at +5. That leaves the list of stable charges and the level (+6/+4) unsettled.", "The structure changes from the first supercell to the larger, by about 0.9 Å at a charge of +6 and 0.3 Å at a charge of +4. So that change of energy includes a change of form, which the hybrid may not share, and the levels beside such a charge are less sure.", "At so high a charge as +6, a cell of twice the volume isn't known to be more accurate than the first, so what rests on its change there is less sure.", "As the Fermi level rises through the gap, the defect's charge seems to go from +6 to +4, then +3, then +2, then +1, then 0. (+6/+4) isn't settled, and came out 0.76 eV above the valence-band top and 4.30 eV below the conduction-band bottom. It takes more than one electron at once, but the energy at a charge of +5 isn't settled, so a negative U isn't shown. (+4/+3) lies 1.31 eV above the valence-band top and 3.75 eV below the conduction-band bottom. (+3/+2) lies 2.16 eV above the valence-band top and 2.90 eV below the conduction-band bottom. (+2/+1) lies 3.05 eV above the valence-band top and 2.01 eV below the conduction-band bottom. (+1/0) lies 3.84 eV above the valence-band top and 1.23 eV below the conduction-band bottom. No negative state was found to be stable in the gap.", "Counting from the valence-band top, the study from r²SCAN's energies, in HSE06's gap of 4.88 eV on r²SCAN's structure, has (+6/+4) at 0.76 eV; (+4/+3) at 1.44 eV; (+3/+2) at 2.05 eV; (+2/+1) at 3.04 eV; (+1/0) at 3.69 eV. Not all of that study's levels are settled. That study's figures are by VASP.", "At a charge of +4, it has 6 O at 1.93 to 2.01 Å. At a charge of +3, with one unpaired electron and 74% of the atoms' spin on one Mo, it has 6 O at 1.90 to 2.11 Å. At a charge of +2, it has 6 O at 1.91 to 2.26 Å. At a charge of +6, it has 6 O at 1.81 to 1.95 Å. At a charge of +1, with one unpaired electron and 70% of the atoms' spin on one Mo, it has 6 O at 2.00 to 2.19 Å.", "The defect's own relaxation in HSE06 gained 0.06 eV at +6, 0.18 eV at +5, 0.06 eV at +4, 0.04 eV at +3, 0.02 eV at +2, 0.04 eV at +1 and 0.03 eV at 0.", "At a charge of +3 the defect can capture an electron from the conduction-band bottom, which frees 2.90 eV. The atoms then move, by 3.4 amu^½ Å in mass-weighted distance, and give 1.12 eV to phonons, so the emission peaks at 1.78 eV. Of that relaxation, 0.33 eV is the correction for the cell's size, mostly for the ions' polarisation beyond it. The motion and its forces are only those within the cell. By the forces that set off that motion, the phonons' mean energy is 53 meV, and so the Huang–Rhys factor is 21. That makes the band 0.57 eV wide at half its height in the cold, and 0.65 eV at 300 K. The two states' parabolas cross 0.71 eV up, which is the classical barrier to capture without light. Any error in HSE06's gap passes into these energies. Stiff modes rule the phonons' mean energy, so the Huang–Rhys factor is a lower bound. This isn't the light of a transition within Mo's own d or f shells, which wasn't calculated. In our one test, HSE06 put the emission of C in GaN 0.6 eV too low.", "Where Mo has a partly filled d or f shell, its levels are less sure, since its starting structures and spins come from semilocal functionals, and a hybrid too can misplace such a shell. No run was made at a negative charge, since the search stops where PBEsol shows no level of the defect's own for more electrons, so such a state isn't ruled out. At a charge of +6 the correction for the cell's size is 8.2 eV. It takes the charge as a point, and hasn't been tested here at so high a charge, so what rests on that state is less sure than usual.", "In r²SCAN another spin lay about as low at a charge of +2. The hybrid may not have been run with that spin, so such a charge may be more stable than it seems here.", "The remaining notes are on the crystal's structure and ground state.", "Learned potentials relaxed some other structures of this formula and put them higher, and DFT didn't calculate them, so one may still be lower."]}, "run_times": {"this_property": ["Our DFT code, r²SCAN single point (12 atoms, 75 k-points): 8 s on 4 vCPUs (AMD EPYC).", "Our DFT code, HSE06 single point with band energies (12 atoms, 32 k-points, bands at 2 k-points): 21 s on 16 vCPUs (AMD EPYC).", "Our DFT code, r²SCAN single point with band energies (12 atoms, 128 k-points, bands at 4 k-points): 6 s on 4 vCPUs (AMD EPYC).", "Our DFT code, r²SCAN DFPT Γ-point phonons, permittivity and Born charges with their ground state (12 atoms, 75 k-points, further k-points of its own for the field's response): 16 s on 16 vCPUs (AMD EPYC).", "pydefect, finite-size charge corrections, 49 runs: 2 to 4 s each on 4 vCPUs, summing to 2.1 min.", "Its runs, timed or not, include those on the perfect crystal, and the semilocal search for the defect's structures."]}}